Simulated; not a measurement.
{"formula": "La4Cu2Ag5", "space_group": "P2/m", "property": "relaxed structure and formation energy", "method": {"name": "r²SCAN", "program": "dft", "known_error": "On alloys and other crystals with few anions or none in our tests, it missed measured formation enthalpies by 0.05 eV per atom and volumes by 1.5% on average. Its competing phases and elements may have used any of our builds. Put on one zero, their energies agreed within 0.13 meV per atom in nine of ten, but about one magnetic run in fifty ended in another state."}, "notes": ["A learned potential took the relaxation's first steps, and DFT finished it. No distortion of lower symmetry was looked for, except any that an order of spins or orbitals brings, so the crystal may be unstable against one.", "The hull is built from a list of measured and predicted phases of these elements, in the same method. Most of those were relaxed by a learned potential and then loosely by DFT, which in a few left the potential's cell as it was.", "In our tests the cohesive energies of 22 transition metals missed by 0.4 eV per atom on average, and a compound carries its elements' errors in proportion.", "The states at the Fermi level are averaged over about 0.1 eV.", "A label such as La1 counts that element's sites, in the structure's order.", "The formation energy is relative to double hcp La, fcc Cu and fcc Ag.", "Our list of phases has no other structure of this formula, so none was compared."], "structure": {"cell": {"a": 7.56, "b": 4.088, "c": 8.775, "beta": 90.01}, "sites": [["La", "2m", 0.2503, 0, 0.6146], ["La", "2m", 0.2853, 0, 0.1449], ["Cu", "2n", 0.4331, 0.5, 0.3754], ["Ag", "1b", 0, 0.5, 0], ["Ag", "2n", 0.0801, 0.5, 0.3537], ["Ag", "2n", 0.3672, 0.5, 0.8764]], "relaxed_in": "r²SCAN", "before_relaxation": {"source": "a calculated one from the Alexandria database", "space_group": "P2/m", "cell": {"a": 7.574, "b": 4.092, "c": 8.937, "beta": 90.16}, "sites": [["La", "2m", 0.2566, 0, 0.6087], ["La", "2m", 0.2863, 0, 0.1435], ["Cu", "2n", 0.4305, 0.5, 0.3752], ["Ag", "1b", 0, 0.5, 0], ["Ag", "2n", 0.0742, 0.5, 0.3507], ["Ag", "2n", 0.3673, 0.5, 0.8749]]}}, "values": {"formation_energy_eV_per_atom": -0.21, "energy_above_hull_meV_per_atom": 56, "cohesive_energy_eV_per_atom": 3.65, "band_gap_eV": 0.0, "states_at_fermi_level_per_eV_per_atom": 0.73, "unenhanced_sommerfeld_coefficient_mJ_per_K2_per_mol_of_atoms": 1.72, "density_g_per_cm3": 7.48, "volume_Å3_per_atom": 24.66, "magnetic_order": "none", "dimensions_of_bonding": 3, "is_polar": false, "nearest_neighbours_Å": {"Cu–Cu": 2.41, "Cu–Ag": 2.68, "Ag–Ag": 2.84, "La–Cu": 3.08}, "neighbours": {"La1": "4 Cu (2 at 3.15 and 2 at 3.24 Å) and 6 Ag (2 at 3.20, 2 at 3.24 and 2 at 3.33 Å)", "La2": "2 Cu at 3.08 Å and 8 Ag at 3.15 to 3.33 Å", "Cu": "1 Cu at 2.41 Å, 2 Ag at 2.68 Å and 6 La (2 at 3.08, 2 at 3.15 and 2 at 3.24 Å)", "Ag1": "4 Ag (2 at 2.98 and 2 at 3.16 Å) and 4 La at 3.23 Å", "Ag2": "1 Cu at 2.68 Å, 2 Ag at 2.84 and 3.16 Å and 6 La (2 at 3.15, 2 at 3.24 and 2 at 3.33 Å)", "Ag3": "1 Cu at 2.68 Å, 2 Ag at 2.96 and 2.98 Å and 6 La (2 at 3.18, 2 at 3.20 and 2 at 3.33 Å)"}, "lowest_mixture_of_other_formulas": [{"formula": "LaAg2", "space_group": "Imma", "share_of_atoms": 0.545, "formation_energy_eV_per_atom": -0.3, "structure_is_from": "the Materials Project"}, {"formula": "LaCu2", "space_group": "P6/mmm", "share_of_atoms": 0.273, "formation_energy_eV_per_atom": -0.195, "structure_is_from": "the Materials Project"}, {"formula": "LaAg", "space_group": "Pnma", "share_of_atoms": 0.182, "formation_energy_eV_per_atom": -0.268, "structure_is_by_analogy": true}], "energy_above_that_mixture_meV_per_atom": 56}, "notes_on_the_results": {"notes": ["No lower state came from starting with parallel or opposed spins."]}, "run_times": {"relaxation_and_ground_state": ["The learned potential PET-MAD, first guess at the structure, which DFT may not use (11 atoms): 14 s on 4 vCPUs (AMD EPYC).", "r²SCAN single point, 3 runs (11 atoms): from 15 s (120 k-points, light settings) to 40 s (36 k-points, spin-polarised) on 4 vCPUs (AMD EPYC), summing to 77 s.", "r²SCAN single point, 9 runs: from 11 s (11 atoms, 120 k-points, spin-polarised, light settings) to 30 s (22 atoms, 60 k-points, spin-polarised, light settings) on 16 vCPUs (AMD EPYC), summing to 2.5 min.", "r²SCAN relaxation (11 atoms, 140 k-points, 5 steps): 18 s on 16 vCPUs (AMD EPYC).", "r²SCAN single point with band energies (11 atoms, 168 k-points, bands at 257 k-points): 20 s on 16 vCPUs (AMD EPYC).", "Together these used 57 vCPU-minutes."]}}